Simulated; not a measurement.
{"fragment": "Al(CH3CH(CH2)CH3)3", "formula": "AlC12H27", "covered_by": "Al*, 29 in the cell, or 15.9 a nm²", "abbreviations": {"CH3CH(CH2)CH3": "isobutyl, C4H9"}, "face": "θ-CuAl₂(001)", "about": "Part of a network of reactions for the thermal atomic layer deposition of CuAl2 on itself. The slab was cut from the crystal at rev-vdW-DF2's lattice (a = 6.044, c = 4.870 Å), and is 7.1 Å thick, with its lowest 55% of atoms held and Al outermost. In rev-vdW-DF2 it had the lowest surface energy of 29 endings of 9 low-index faces that aren't polar, each in its smallest cell, at chemical potentials midway between those of the film's equilibria with its two neighbouring solids. In rev-vdW-DF2's tests of this slab with Cl, CO and an adatom, a finer k-mesh than the energies' moved an energy of adsorption by up to 0.07 eV (5.8%), a wider cell (where the site was the same) by 0.02 eV (1.8%), and more held layers by 0.10 eV (8.0%), where the percentages are of those energies' mean size. The film is taken to be this form of the crystal, though it may grow in another, or be amorphous.", "method": "Plane-wave PAW DFT in our DFT code. rev-vdW-DF2 made the structures and vibrations, from starts that learned potentials proposed, and r²SCAN+rVV10, optB88-vdW and RPBE are single points on those structures. optB88-vdW is close kin to rev-vdW-DF2, so their agreement shows little. RPBE has no dispersion, so it binds large fragments too weakly, to the slab and to each other. A star marks what is adsorbed. Energies are electronic, with no zero-point energy unless they say so. PET-MAD ran with D3 dispersion. The slab is Al80Cu30, with its lowest 60 atoms held, in a cell of 1.83 nm² by 30 Å, with a dipole correction. Its k-mesh is 2×2 shifted for structures and 3×3 for energies, which are extrapolated from a Gaussian smearing of 0.2 eV. Each energy had a search for lower electronic states. rev-vdW-DF2's also tested for a magnet, and the other methods have spin only where it found one. In a bond or a structure the slab's atoms are marked (s) and the layer's (l), and z is from the slab's highest atom under the layer alone. Atoms count as bonded within 1.22 times the sum of their covalent radii plus 0.1 Å, and hollows of different stacking aren't told apart. Wavenumbers are with the slab held still, so by the reduced mass the stretch of a bond to one of its atoms is too low, by up to about half where that atom is much the lighter. The layer is held still too, so the stretch of a heavy atom's bond to one of its light atoms can be several times too low. The layer serves as the surface. Its atoms stay near their places in the lowest arrangement found in which all touch the slab, and none of the slab's moves by over about 1.8 Å. Each energy is taken against that layer alone. Whatever the equation names is added to the whole layer. Whether such a layer would form, or last at a process's temperature, isn't tested here.", "the_layer_alone_in_rev-vdW-DF2": {"copies_by_their_bonds": {"Al to 4 Al and 1 Cu": 9, "Al to 2 Al": 7, "Al to 1 Al": 7, "no bond to the slab": 3, "Al to 3 Al": 2, "Al to 3 Al and 1 Cu": 1}, "contacts_of_bonding_length_between_copies": {"Al–Al": 73}}, "known_errors": ["Against 9 binding energies of H, O and small molecules on Ru, Rh and Ir, derived from measurements, the mean absolute error was 0.33 eV (29% of the mean size) in rev-vdW-DF2, 0.49 (43%) in r²SCAN+rVV10, 0.33 (29%) in optB88-vdW and 0.29 (25%) in RPBE. In rev-vdW-DF2, all of them were too strong. RPBE's error is mostly that of NH₃ and two alkanes, which it binds too weakly or not at all. In rev-vdW-DF2, 7 differences between them of over 0.2 eV (0.61 on average) were 25% off, and 100% had the right sign. So rev-vdW-DF2 missed our pass mark (0.2 eV and 25%, with differences under 50% off and 85% right in sign). Trends between faces are barely tested. No measured case had a halogen, a precursor or a large ligand, or was on Mo or a compound.", "In all 26 whole reactions that were checked against tabulated enthalpies (of metal halides, carbonyls and RuO₄), all four methods put the way from the gaseous precursor to the film too far uphill, by a mean 1.6 to 1.9 eV a molecule (47% to 57% of the mean size). Their spread doesn't show this error, and how it's shared among the steps is unknown.", "That check is of clean faces. Among spectators only two values were checked, water's binding among O on Ru and CO's barrier to burning among O on Rh (with 0.44 of a layer, against the measured 0.5), and the mean absolute error was 0.18 eV (20% of the mean size) in rev-vdW-DF2, 0.33 (37%) in r²SCAN+rVV10, 0.18 (21%) in optB88-vdW and 0.27 (30%) in RPBE. These are too few for a pass.", "A lower arrangement may exist. A fragment that is no step's reactant has seldom had such a start.", "Of 161 random states and tops on covered faces, a search twice as long from another seed found one lower by over 0.1 eV for 29 (18%), by 1.12 eV at most, and only a higher one for 25. It found one for 1 of the 2 that had none.", "In 14 random cases with no spin in the narrower cells, VASP's r²SCAN+rVV10 gave the saddles' heights over their two ends within 0.008 eV of this program's on average (1.0% of their mean size), and 0.04 eV at worst."], "search": "The learned potential PET-MAD relaxed 112 starts, and then 96 changes to the lowest. The starts brought the free molecule down onto the layer, and as that could bond its centre to the surface, 72 more were docked. Another learned potential relaxed the lowest again, with more starts. DFT relaxed 5 of the proposed structures.", "reaction": "Al(CH3CH(CH2)CH3)3(g) → Al(CH3CH(CH2)CH3)3*", "its_energy_eV": {"covered": {"rev-vdW-DF2": -1.38, "r²SCAN+rVV10": -1.45, "optB88-vdW": -1.58, "RPBE": 0.31, "range": "1.89 eV, 160% of their mean size (0.20 eV without RPBE)", "signs": "differ, but only by RPBE's"}}, "in_rev-vdW-DF2": {"bonded": "Al to 2 Al; C to 1 Al", "bonds_to_the_slab_Å": {"Al1–Al(l)": [2.66, 2.88], "C28–Al(l)": [2.06]}, "own_bonds_Å": {"Al1–C2": 1.99, "C2–C5": 1.53, "C5–C7": 1.53, "C5–C11": 1.53, "Al1–C15": 2.0, "C15–C18": 1.54, "C18–C20": 1.53, "C18–C24": 1.53, "C28–C31": 1.55, "C31–C33": 1.53, "C31–C37": 1.53}, "bader_charge_e": -0.49, "bader_charges_e": {"Al1": 1.82, "C2": -0.66, "C5": 0.09, "C7": 0.01, "C11": 0.01, "C15": -0.66, "C18": 0.08, "C20": 0.02, "C24": 0.01, "C28": -0.73, "C31": 0.07, "C33": 0.02, "C37": 0.01}, "work_function_eV": {"the_layer_alone": 4.29, "with_it": 4.01}, "structure_Å": "Al1 0.00 0.00 5.49; C2 1.32 0.54 6.88; H3 0.72 1.10 7.63; H4 1.58 -0.41 7.38; C5 2.61 1.31 6.57; H6 3.12 1.53 7.53; C7 2.32 2.66 5.90; H8 3.25 3.23 5.73; H9 1.85 2.50 4.91; H10 1.64 3.28 6.50; C11 3.56 0.47 5.73; H12 3.78 -0.50 6.20; H13 3.13 0.27 4.73; H14 4.52 0.99 5.57; C15 -1.31 -1.42 5.97; H16 -1.42 -1.41 7.08; H17 -2.31 -1.19 5.57; C18 -0.90 -2.83 5.52; H19 -0.90 -2.84 4.41; C20 -1.89 -3.90 5.99; H21 -1.91 -3.96 7.09; H22 -2.91 -3.67 5.64; H23 -1.62 -4.90 5.60; C24 0.53 -3.18 5.97; H25 0.81 -4.20 5.66; H26 0.62 -3.12 7.06; H27 1.28 -2.50 5.53; C28 -1.40 2.20 5.55; H29 -0.77 3.08 5.81; H30 -1.23 1.51 6.41; C31 -2.90 2.57 5.63; H32 -3.17 3.16 4.73; C33 -3.18 3.46 6.84; H34 -4.24 3.75 6.89; H35 -2.92 2.94 7.78; H36 -2.58 4.39 6.80; C37 -3.79 1.33 5.64; H38 -3.62 0.70 4.76; H39 -3.60 0.72 6.54; H40 -4.86 1.61 5.65; Al(l) -0.87 1.97 3.58; Al(l) 0.34 -0.32 2.87"}, "notes": ["So that value says nothing of the layer's effect, and isn't given."], "doubts": ["Some of these results are doubtful; see the notes after them."], "notes_on_the_results": {"doubts": ["Al(CH3CH(CH2)CH3)3* moves an atom of the slab or the layer by 1.55 Å, so it doesn't simply lie on the face as that was cut.", "Al(CH3CH(CH2)CH3)3* is 0.17 eV higher in rev-vdW-DF2 in the lowest pose found with no bond past the usual limit.", "In rev-vdW-DF2 3 of 5 starts of Al(CH3CH(CH2)CH3)3* didn't stay as they were. The lowest of those became Al(CH3CH(CH2)CH3)2* + CH3CH(CH2)CH3*, 0.04 eV below the given state, which may be short-lived."]}, "run_times": ["a search for a fragment's layers with the learned potential PET-MAD (140 atoms): 4,751 s on 16 vCPUs (AMD EPYC).", "anneals by molecular dynamics, and relaxations with a learned potential, and not DFT (139 atoms): 157 s on one shared H100.", "relaxations with a learned potential, and not DFT, 2 runs (139 to 179 atoms): 3 to 49 s each on one shared H100.", "rev-vdW-DF2 relaxation of a slab in our DFT code, 10 runs (139 to 179 atoms): 76 to 1,382 s each on 16 vCPUs (AMD EPYC, Intel Xeon).", "rev-vdW-DF2 single point on a slab in our DFT code, with a search for lower electronic states, 3 runs (139 to 179 atoms): 48 to 547 s each on 16 vCPUs (AMD EPYC, Intel Xeon).", "a search for a fragment's poses with the learned potential PET-MAD (179 atoms): 3,282 s on 16 vCPUs (AMD EPYC).", "a run of our DFT code that needed more memory (139 atoms): 433 s on 16 vCPUs (Intel Xeon).", "rev-vdW-DF2 single point on a slab in our DFT code, with a search for lower electronic states (139 atoms): 211 s on 32 vCPUs (Intel Xeon).", "r²SCAN+rVV10 single point on a slab in our DFT code, with a search for lower electronic states, 2 runs (139 to 179 atoms): 354 to 388 s each on 16 vCPUs (AMD EPYC, Intel Xeon).", "optB88-vdW single point on a slab in our DFT code, with a search for lower electronic states, 2 runs (139 to 179 atoms): 80 to 151 s each on 16 vCPUs (AMD EPYC, Intel Xeon).", "RPBE single point on a slab in our DFT code, with a search for lower electronic states, 2 runs (139 to 179 atoms): 79 to 186 s each on 16 vCPUs (AMD EPYC, Intel Xeon).", "rev-vdW-DF2 force constants of an adsorbate by finite differences in our DFT code, 7 runs (179 atoms): 824 to 3,216 s each on 16 vCPUs (AMD EPYC, Intel Xeon)."]}